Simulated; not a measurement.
{"formula": "Rb2KCuO2", "space_group": "Pnnm", "property": "refractive index and optical absorption", "method": {"name": "r²SCAN by independent particles, moved to HSE06's gap, without excitons, local fields, phonons or spin–orbit coupling", "program": "dft", "known_error": "In our tests on 54 crystals with direct gaps over 1.2 eV, it missed the refractive index measured below the gap by 3% on average, while Abbe numbers were about a quarter too high, and absorption near the edge was often only half the measured."}, "notes": ["The onsets share the error of HSE06's gap. In our tests on 80 compounds of Cu or Ag, HSE06 missed the measured gap by 0.35 eV on average, and was usually too narrow.", "The remaining notes are on the crystal's structure and ground state.", "r²SCAN binds monovalent Cu in oxides too weakly against divalent Cu and the metal, by about 0.1 eV for each Cu atom in our test against measurement. So it makes Cu₂O unstable against CuO and Cu, though the real one is stable.", "r²SCAN puts Cu's and Ag's filled d levels too high, so such a compound's gap is typically 0.8 to 1.5 eV too narrow, and can close."], "values": {"refractive_index_at_long_wavelengths": 1.78, "electronic_permittivity": 3.17, "refractive_index_at_589_nm": 1.84, "refractive_index_at_589_nm_by_polarisation": {"along a": 1.82, "along b": 1.87, "along c": 1.84}, "birefringence_at_long_wavelengths": 0.04, "birefringence_at_589_nm": 0.053, "abbe_number": 16, "onset_of_direct_absorption_at_1_per_μm_eV": 3.44, "onset_above_band_gap_eV": 0.65, "onset_of_direct_absorption_at_10_per_μm_eV": 4.59, "direct_absorption_at_589_nm_per_μm": 0, "efficiency_of_an_ideal_solar_cell_0.5_μm_thick_by_direct_absorption_percent": 1.6}, "structure": {"cell": {"a": 5.95, "b": 10.603, "c": 4.323}, "sites": [["Rb", "4g", 0.389, 0.246, 0], ["K", "2a", 0, 0, 0], ["Cu", "2c", 0, 0.5, 0], ["O", "4g", 0.2404, 0.6021, 0]], "relaxed_in": "r²SCAN", "starting_structure": "a calculated one from the Alexandria database"}, "ground_state": {"method": "r²SCAN", "program": "dft", "energy_above_hull_meV_per_atom": 45, "magnetic_order": "none"}, "notes_on_the_results": {"notes": ["Every transition is moved up by 1.19 eV, which makes the least direct gap 2.92 eV, as in HSE06. The band gap in HSE06 is 2.79 eV, and without phonons nothing is absorbed between the two.", "The transition across r²SCAN's least direct gap, at Γ, is forbidden or nearly so: its Kane energy 2|p|²/m is under 0.01 eV. The first transition at that point whose mean Kane energy is 1 eV or more lies 2.09 eV higher.", "Direct absorption that is under 1 per μm, but can still matter in a thick piece, begins at the least direct gap of 2.92 eV.", "Some polarisation reaches 1 per μm at 3.38 eV, and at 3.52 eV all of them do, a spread of 0.13 eV. By axis, it is first reached at 3.52 eV along a, 3.38 eV along b and 3.41 eV along c.", "Up to 10 eV, the mean ε₂, smoothed by 0.1 eV, has peaks of 0.74 at 3.9 eV, 4.0 at 4.9 eV, 2.3 at 6.9 eV and 2.6 at 8.1 eV.", "Sunlight (AM1.5G) offers 3.2 mA/cm² above the band gap of 2.79 eV, of which a film 500 nm thick on a mirror, with no reflection at its front, absorbs 0.7 by direct transitions. With only the radiative loss of a perfect absorber with that gap, a film's efficiency would be 1.6%."]}, "run_times": {"this_property": ["HSE06 single point with band energies (12 atoms, 54 k-points, bands at 8 k-points): 13 s on 16 vCPUs (Intel Xeon).", "r²SCAN single point with independent-particle optics (12 atoms, 60 k-points, 30-point k-mesh for the optics, 110 bands, k·p interpolation between the k-points): 59 s on 4 vCPUs (Intel Xeon).", "r²SCAN single point with independent-particle optics (12 atoms, 60 k-points, 1 k-point for the optics, 21 empty bands): 20 s on 4 vCPUs (Intel Xeon).", "Together these used 8.7 vCPU-minutes."]}}